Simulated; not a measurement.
{"material": "amorphous Nb₂O₅", "defect": "Ge in place of Nb", "method": "These results are calculated by density functional theory, in the hybrid HSE06 unless a key names another functional. The film is modelled by 6 periodic cells, with no surface, which were chosen from 8 for a low energy and a wide gap. First the learned potential PET-MAD-S 1.6 quenched them from the melt at about 60 K/ps, with springs to keep hot anions from pairing. r²SCAN then aged each by keeping whichever of over 100 local disturbances lowered it, and r²SCAN+rVV10 relaxed it to zero stress. Plain r²SCAN then relaxed its atoms once more. Each site is a random Nb atom of a cell. The film only relaxes about the defect, and isn't melted or annealed with it, so an impurity that was there during growth may be bonded otherwise. Our plane-wave PAW DFT code relaxed each charge at fixed volume and spin, first in r²SCAN (500 eV) from distorted starts and from the neighbouring charges' structures, and then in HSE06 (450 eV) from the best of those, at Γ. Spin–orbit coupling and zero-point motion are left out. Charged cells have Kumagai and Oba's correction, and vertical levels that of Gake et al., both in our own code, with the film's dielectric constants from perturbation theory in r²SCAN, at Γ in one to three of its cells.", "known_error": "In our tests, mostly on vacancies, H and main-group guests in oxides and nitrides, a site's thermodynamic level in HSE06 moved by 0.05 eV in VASP at the same structures (root mean square), by 0.2 in a cell four times as large, and by 0.2 with 60% more starts, which moved a mean of six sites by 0.1. Most hardly moved, and a few by 1 eV or more. Those starts moved HSE06's vertical levels by 0.4 eV, and formation energies in both HSE06 and r²SCAN by 0.2, apart from two sites in Si₃N₄. Where we compared them, HSE06's gaps of such cells lay from about 1.5 eV under measured ones (SiO₂ and AlN) to about 1 over (Nb₂O₅), so whether a level near an edge is in a real film's gap isn't settled.", "check_against_measurements": "In HSE06, eleven vertical levels in amorphous oxides were 0.9 eV from measured absorption, photoemission and detrapping energies (root mean square), which misses our bar of 0.6, though an absorption also has the attraction that these leave out. The error in a change was 1.2 eV, against 2.1 for predicting none. HSE06's thermodynamic levels in two silicate glasses failed against redox potentials in melts: under 80% of pairs were in order, and changes were worse than predicting none. A melt compensates each charge and these cells don't, and the errors follow the defect's charge, by about 1 eV for each unit.", "warnings": ["Some of these results are doubtful; see the notes after them."], "definitions": "A level is the Fermi level at which two relaxed charges are equal in energy, whatever barrier lies between them. A vertical level keeps the atoms of its first charge, and has no attraction between electron and hole. Each method's edges are its own highest filled and lowest empty levels of the same cell with nothing added. They can be tail states, and they and the film's own traps can lie on the miscoordinated atoms that a fast quench leaves. U is the level at which a charge gains an electron less that at which it loses one. It is given only at sites where every carrier is on or beside the defect, and the spin on the Ge changes in both steps with no bond between anions made or broken, so its mean needn't be the difference of the mean levels. A carrier counts as spread if under about half of it lies in a sphere of 15 atoms' volume. So small a cell can't hold a shallow, hydrogen-like state. A state with no unpaired electron is spin-restricted. Each method has its own state of each charge, which is the lowest that it found, except that one with a spread carrier has to be 0.7 eV lower to count, and one with a carrier trapped elsewhere 0.5 eV. Charges that weren't tried can be lower, as the film itself can trap further carriers. A bond is any contact within 0.45 Å of the covalent radii's sum that no third atom bridges at over 80°. Formation energies have the Fermi level at the method's own valence edge, and exchange atoms with Ge and bcc Nb. They leave out what the glass itself gained, where undoing the defect shows a gain. If the Ge held all the change, its formal valence would be the charge plus 5. An atom's spin or share is that in its Voronoi cell.", "charges_tried": ["0", "−1", "−2", "−3"], "site": "6 of 6", "place_angstrom": [7.42, 11.78, 2.17], "bonds_of_the_Nb_that_was_there_in_r2scan": "O at 1.81, O at 1.90, O at 1.93, O at 2.02, O at 2.15, O at 2.25 Å", "the_host_cells_atoms_by_number_of_bonds_in_r2scan": {"Nb": {"5": 9, "6": 20, "7": 1}, "O": {"2": 53, "3": 22}}, "structure_before_relaxing_made_from_the_r2scan_host": {"lattice_angstrom": [[11.808, 0.078, 0.172], [0.081, 12.061, 0.189], [0.17, 0.193, 11.564]], "positions_angstrom": {"Nb1": [1.4, 2.1, 8.36], "Nb2": [10.5, 6.53, 1.92], "Nb3": [9.65, 1.28, 10.69], "Nb4": [4.35, 5.59, 1.29], "Nb5": [10.53, -0.18, 7.41], "Nb6": [2.66, 8.62, 11.53], "Nb7": [7.25, 11.59, 5.54], "Nb8": [3.78, 3.42, 11.04], "Nb9": [8.13, 6.07, 8.19], "Nb10": [0.38, 10.86, 0.09], "Nb11": [10.66, 3.67, 7.76], "Nb12": [3.9, 12.07, 6.89], "Nb13": [3.47, 6.8, 9.14], "Nb14": [1.7, 10.19, 8.16], "Nb15": [0.68, 6.82, 7.58], "Nb16": [5.21, 10.24, 10.02], "Nb17": [7.76, 9.81, 8.14], "Nb18": [9.31, 5.23, 4.68], "Nb19": [3.85, 11.84, 0.8], "Nb20": [2.68, 10.87, 4.25], "Nb21": [6.18, 6.66, 3.49], "Nb22": [5.4, 8.5, 6.5], "Nb23": [10.26, 8.27, 10.38], "Nb24": [0.39, 8.08, 4.06], "Nb25": [10.78, 11.49, 3.69], "Nb26": [6.91, 3.83, 10.69], "Nb27": [8.99, 3.09, 1.9], "Nb28": [7.23, 8.33, 1.03], "Nb29": [9.76, 2.01, 5.07], "O30": [9.65, 0.31, 9.01], "O31": [8.76, 11.16, 7.08], "O32": [6.53, 8.37, 2.99], "O33": [4.56, 5.55, 3.13], "O34": [7.86, 4.0, 0.78], "O35": [9.3, 9.25, 8.92], "O36": [8.95, 4.15, 8.1], "O37": [3.13, 1.52, 7.48], "O38": [3.54, 11.09, 2.6], "O39": [8.52, 8.05, 11.17], "O40": [2.12, 8.45, 7.82], "O41": [8.92, 11.32, 3.78], "O42": [4.06, 8.52, 9.94], "O43": [11.63, 10.32, 7.73], "O44": [5.38, 2.93, 10.02], "O45": [1.07, 11.57, 3.88], "O46": [8.59, 12.14, 0.4], "O47": [10.52, 1.47, 3.41], "O48": [10.65, 0.1, 5.48], "O49": [1.2, 9.24, 1.0], "O50": [8.76, 3.35, 3.97], "O51": [7.39, 7.77, 7.79], "O52": [10.42, 3.85, 5.63], "O53": [1.55, 10.18, 10.07], "O54": [5.68, 9.51, 8.2], "O55": [1.85, -0.2, 0.31], "O56": [0.6, 7.28, 5.76], "O57": [7.88, 1.55, 2.22], "O58": [11.63, 7.89, 9.05], "O59": [11.06, 9.59, 4.28], "O60": [0.93, 3.16, 7.03], "O61": [9.0, 7.5, 2.02], "O62": [0.61, 0.41, 8.04], "O63": [2.15, 5.81, 8.1], "O64": [5.83, 7.07, 5.28], "O65": [11.31, 5.48, 7.65], "O66": [4.27, 9.58, 5.63], "O67": [11.33, 2.8, 9.3], "O68": [7.06, 9.7, 6.09], "O69": [6.43, 11.58, 3.91], "O70": [2.22, 11.02, 6.42], "O71": [6.16, 9.24, 11.4], "O72": [7.09, 10.8, 9.58], "O73": [10.04, 2.34, 0.6], "O74": [3.72, 12.33, 5.03], "O75": [10.76, 6.7, 0.09], "O76": [7.69, 5.64, 3.65], "O77": [3.58, 10.91, 8.48], "O78": [8.21, 2.59, 10.23], "O79": [10.92, 9.77, 11.18], "O80": [10.13, 4.73, 2.36], "O81": [9.44, 6.61, 9.2], "O82": [2.89, 4.44, 0.81], "O83": [3.63, 1.73, 0.57], "O84": [8.56, 5.84, 6.23], "O85": [6.29, 6.77, 12.87], "O86": [10.43, 6.61, 4.22], "O87": [5.85, 12.08, 6.72], "O88": [8.09, 1.23, 5.4], "O89": [7.86, 10.03, 1.57], "O90": [5.8, 11.97, 1.4], "O91": [12.19, 7.25, 2.57], "O92": [4.55, 7.18, 7.61], "O93": [3.89, 10.16, 11.7], "O94": [3.44, 7.24, 1.1], "O95": [5.35, 4.08, 0.52], "O96": [11.53, 12.59, 11.05], "O97": [1.99, 9.0, 4.07], "O98": [11.13, 11.21, 1.91], "O99": [4.16, 5.46, 10.14], "O100": [2.41, 2.93, 9.84], "O101": [6.97, 5.29, 9.54], "O102": [1.99, 7.28, 10.41], "O103": [4.86, 12.02, 10.57], "O104": [10.28, 1.85, 7.01], "Ge105": [7.42, 11.78, 2.17]}}, "gap_in_hse06_ev": 4.32, "gap_in_r2scan_ev": 3.23, "levels": [{"charges": "0/−1", "above_valence_edge_in_hse06_ev": 0.82, "below_conduction_edge_in_hse06_ev": 3.5, "above_valence_edge_in_r2scan_ev": 0.22, "notes_on_hse06": ["Here the spin changes on the atoms beside the Ge, and hardly on the Ge itself."]}, {"charges": "−1/−2", "above_valence_edge_in_hse06_ev": 3.92, "below_conduction_edge_in_hse06_ev": 0.4, "above_valence_edge_in_r2scan_ev": 3.12, "notes_on_hse06": ["Here a carrier lies mainly on the film's atoms beyond the defect's first neighbours at charge −2, in a trap that the film has anyway or that the defect made."]}, {"charges": "−2/−3", "above_valence_edge_in_hse06_ev": 4.04, "below_conduction_edge_in_hse06_ev": 0.28, "above_valence_edge_in_r2scan_ev": 3.23, "notes_on_hse06": ["Here a carrier lies mainly on the film's atoms beyond the defect's first neighbours at charge −2, in a trap that the film has anyway or that the defect made."]}], "vertical_levels": [{"from_charge": "0", "to_charge": "−1", "above_valence_edge_in_hse06_ev": 2.76, "below_conduction_edge_in_hse06_ev": 1.56}, {"from_charge": "−3", "to_charge": "−2", "above_valence_edge_in_hse06_ev": 1.56, "below_conduction_edge_in_hse06_ev": 2.76}], "states_in_hse06": [{"charge": "0", "unpaired_electrons": 1, "carriers": "on or beside the defect", "lowest_of_the_charges_tried_at_fermi_levels": "below 0.82 eV", "formation_energy_in_r2scan_ev": 6.43, "bonds_of_the_added_Ge": "O at 1.73, O at 1.76, O at 1.84, O at 1.86, O at 1.96 Å", "atoms_with_most_spin": [{"atom": "O89", "spin": 0.85, "from_the_added_atom_angstrom": 1.9, "bonds": "Ge at 1.86, Nb at 2.16 Å"}], "other_minima": [{"uncorrected_energy_over_this_in_hse06_ev": -0.25, "unpaired_electrons": 1, "carriers": "some trapped elsewhere in the film"}, {"uncorrected_energy_over_this_in_hse06_ev": -0.23, "unpaired_electrons": 1, "carriers": "some trapped elsewhere in the film"}, {"uncorrected_energy_over_this_in_hse06_ev": 0.07, "unpaired_electrons": 1}], "unpaired_electrons_tried_in_either_method": [1], "starts": {"HSE06": 5, "r²SCAN": 13}, "largest_force_ev_per_angstrom": 0.043, "relaxed_positions_of_atoms_that_moved_over_0.15_angstrom": {"Nb1": [1.53, 2.12, 8.17], "Nb2": [10.4, 6.42, 1.98], "Nb3": [9.39, 1.03, 10.8], "Nb4": [4.25, 5.61, 1.17], "Nb7": [7.42, 11.45, 5.43], "Nb12": [4.03, 12.02, 6.81], "Nb18": [9.11, 5.11, 4.76], "Nb24": [0.58, 8.1, 4.01], "Nb27": [8.88, 2.91, 1.95], "O33": [4.5, 5.64, 3.0], "O34": [7.72, 3.77, 0.84], "O36": [9.1, 4.17, 8.27], "O37": [3.27, 1.48, 7.37], "O39": [8.56, 8.2, 11.25], "O41": [9.09, 11.11, 4.22], "O46": [8.26, 11.88, 0.46], "O48": [10.77, 0.16, 5.58], "O57": [7.79, 1.39, 2.3], "O59": [11.22, 9.52, 4.32], "O60": [0.97, 3.07, 6.8], "O61": [8.9, 7.37, 2.04], "O67": [11.63, 2.93, 9.21], "O69": [6.61, 11.5, 3.8], "O73": [9.84, 2.09, 0.62], "O76": [7.52, 5.53, 3.69], "O78": [8.11, 2.42, 10.28], "O80": [10.01, 4.6, 2.14], "O83": [3.5, 1.76, 0.44], "O84": [8.41, 5.71, 6.33], "O86": [10.24, 6.37, 4.2], "O87": [5.94, 11.99, 6.59], "O89": [7.78, 10.13, 1.84], "O90": [5.62, 12.1, 1.37], "O91": [12.1, 7.14, 2.66], "O96": [11.32, 12.48, 11.14], "O97": [2.18, 9.0, 3.99], "O100": [2.52, 3.04, 9.63], "Ge105": [7.18, 11.88, 2.09]}}, {"charge": "−1", "unpaired_electrons": 0, "lowest_of_the_charges_tried_at_fermi_levels": "above 0.82 eV and below 3.92 eV", "formation_energy_in_r2scan_ev": 6.65, "correction_included_in_hse06_ev": 0.07, "bonds_of_the_added_Ge": "O at 1.75, O at 1.78, O at 1.79, O at 1.89, O at 1.94 Å", "other_minima": [{"uncorrected_energy_over_this_in_hse06_ev": 0.22, "unpaired_electrons": 0}], "unpaired_electrons_tried_in_either_method": [0], "starts": {"HSE06": 3, "r²SCAN": 11}, "largest_force_ev_per_angstrom": 0.014, "relaxed_positions_of_atoms_that_moved_over_0.15_angstrom": {"Nb1": [2.11, 2.11, 8.21], "Nb4": [4.34, 5.74, 1.26], "Nb5": [10.28, -0.2, 7.41], "Nb7": [7.49, 11.35, 5.19], "Nb8": [3.78, 3.47, 11.19], "Nb11": [10.67, 3.56, 7.91], "Nb12": [4.16, 11.97, 6.69], "Nb14": [1.85, 10.35, 8.18], "Nb20": [2.74, 10.72, 4.23], "Nb24": [0.47, 7.94, 4.05], "Nb25": [10.92, 11.42, 3.77], "Nb27": [8.83, 3.03, 1.92], "Nb28": [7.27, 8.57, 1.09], "O31": [8.78, 10.99, 7.01], "O37": [3.62, 1.63, 7.15], "O39": [8.55, 8.21, 11.26], "O40": [2.0, 8.59, 7.83], "O41": [9.13, 11.0, 4.2], "O43": [11.73, 10.72, 8.0], "O45": [1.1, 11.43, 3.93], "O46": [8.32, 12.3, 0.27], "O47": [10.5, 1.32, 3.44], "O48": [10.79, 0.15, 5.55], "O59": [11.21, 9.45, 4.31], "O60": [0.86, 2.99, 7.27], "O62": [1.44, 0.52, 8.55], "O65": [11.38, 5.38, 7.82], "O67": [10.75, 2.83, 9.54], "O69": [6.69, 11.54, 3.62], "O74": [3.82, 12.21, 4.88], "O77": [3.76, 10.95, 8.38], "O87": [5.99, 11.93, 6.49], "O88": [8.17, 1.1, 5.36], "O89": [7.82, 10.26, 1.6], "O90": [5.65, 12.12, 1.31], "O96": [11.35, 12.51, 11.12], "O97": [2.08, 8.85, 4.08], "O99": [4.19, 5.62, 10.2], "O100": [2.56, 3.09, 9.79], "Ge105": [7.31, 11.96, 1.83]}}, {"charge": "−2", "unpaired_electrons": 1, "carriers": "some trapped elsewhere in the film", "lowest_of_the_charges_tried_at_fermi_levels": "above 3.92 eV and below 4.04 eV", "formation_energy_in_r2scan_ev": 9.77, "correction_included_in_hse06_ev": 0.16, "bonds_of_the_added_Ge": "O at 1.75, O at 1.80, O at 1.81, O at 1.88, O at 1.90 Å", "atoms_with_most_spin": [{"atom": "Nb7", "spin": 0.67, "from_the_added_atom_angstrom": 3.4, "bonds": "O at 1.79, O at 2.06, O at 2.06, O at 2.07, O at 2.09, O at 2.24 Å"}], "other_minima": [{"uncorrected_energy_over_this_in_hse06_ev": 0.31, "unpaired_electrons": 1}], "unpaired_electrons_tried_in_either_method": [1], "starts": {"HSE06": 4, "r²SCAN": 18}, "largest_force_ev_per_angstrom": 0.035, "relaxed_positions_of_atoms_that_moved_over_0.15_angstrom": {"Nb1": [2.11, 2.11, 8.26], "Nb4": [4.37, 5.75, 1.13], "Nb5": [10.27, -0.2, 7.38], "Nb6": [2.56, 8.72, 11.45], "Nb7": [7.44, 11.43, 5.21], "Nb8": [3.78, 3.36, 11.29], "Nb11": [10.69, 3.57, 7.91], "Nb12": [4.15, 12.0, 6.72], "Nb14": [1.84, 10.35, 8.19], "Nb17": [7.67, 9.71, 8.06], "Nb24": [0.47, 7.95, 4.1], "Nb27": [8.84, 3.09, 1.88], "Nb28": [7.27, 8.58, 1.09], "O31": [8.76, 11.01, 6.98], "O33": [4.54, 5.64, 2.98], "O37": [3.62, 1.66, 7.2], "O39": [8.56, 8.24, 11.24], "O40": [2.02, 8.58, 7.82], "O41": [9.15, 11.09, 4.11], "O43": [11.72, 10.71, 7.99], "O46": [8.38, 12.28, 0.3], "O48": [10.8, 0.13, 5.54], "O56": [0.62, 7.13, 5.81], "O59": [11.22, 9.46, 4.34], "O60": [0.9, 3.03, 7.3], "O62": [1.42, 0.51, 8.52], "O64": [5.69, 7.06, 5.15], "O65": [11.42, 5.39, 7.87], "O67": [10.75, 2.84, 9.54], "O68": [7.04, 9.55, 6.05], "O69": [6.71, 11.61, 3.58], "O72": [7.03, 10.82, 9.45], "O74": [3.83, 12.23, 4.9], "O77": [3.74, 10.95, 8.38], "O78": [8.07, 2.63, 10.19], "O80": [10.01, 4.79, 2.2], "O83": [3.49, 1.67, 0.73], "O87": [5.96, 11.93, 6.57], "O89": [7.81, 10.25, 1.61], "O90": [5.68, 12.09, 1.26], "O96": [11.38, 12.55, 11.09], "O97": [2.09, 8.86, 4.11], "O99": [4.33, 5.8, 10.36], "O100": [2.55, 3.04, 9.86], "Ge105": [7.32, 11.98, 1.85]}}, {"charge": "−3", "unpaired_electrons": 0, "carriers": "on or beside the defect", "lowest_of_the_charges_tried_at_fermi_levels": "above 4.04 eV", "formation_energy_in_r2scan_ev": 13.0, "correction_included_in_hse06_ev": 0.4, "bonds_of_the_added_Ge": "O at 1.90, O at 1.93, O at 1.95 Å", "other_minima": [{"uncorrected_energy_over_this_in_hse06_ev": 0.27, "unpaired_electrons": 2, "carriers": "some trapped elsewhere in the film"}, {"uncorrected_energy_over_this_in_hse06_ev": 0.38, "unpaired_electrons": 2, "carriers": "some trapped elsewhere in the film"}, {"uncorrected_energy_over_this_in_hse06_ev": 0.56, "unpaired_electrons": 0, "carriers": "some trapped elsewhere in the film"}], "unpaired_electrons_tried_in_either_method": [0, 2], "starts": {"HSE06": 4, "r²SCAN": 34}, "largest_force_ev_per_angstrom": 0.026, "relaxed_positions_of_atoms_that_moved_over_0.15_angstrom": {"Nb1": [2.08, 2.03, 8.22], "Nb3": [9.66, 1.48, 10.64], "Nb4": [4.24, 5.71, 1.4], "Nb5": [10.29, -0.18, 7.36], "Nb7": [7.4, 11.29, 5.23], "Nb8": [3.92, 3.48, 11.13], "Nb12": [4.18, 11.8, 6.74], "Nb19": [4.01, 11.89, 0.8], "Nb22": [5.46, 8.34, 6.59], "Nb24": [0.54, 8.01, 4.09], "Nb26": [7.07, 3.99, 10.85], "Nb27": [8.68, 3.46, 1.69], "Nb28": [7.34, 8.53, 1.14], "Nb29": [9.7, 1.92, 4.94], "O30": [9.71, 0.46, 8.99], "O32": [6.86, 8.38, 3.13], "O34": [8.19, 4.78, 0.38], "O36": [8.96, 4.15, 7.88], "O37": [3.58, 1.48, 7.22], "O41": [9.01, 10.91, 4.15], "O43": [11.69, 10.65, 7.93], "O44": [5.47, 2.97, 10.26], "O46": [8.36, 12.36, 0.1], "O47": [10.4, 1.21, 3.33], "O50": [8.76, 3.25, 3.7], "O51": [7.32, 7.63, 7.68], "O52": [10.37, 3.77, 5.45], "O54": [5.72, 9.32, 8.33], "O56": [0.78, 7.15, 5.73], "O57": [7.13, 2.68, 1.17], "O58": [11.52, 7.82, 8.95], "O59": [11.22, 9.47, 4.4], "O60": [0.92, 2.98, 7.2], "O61": [9.15, 7.72, 2.07], "O62": [1.32, 0.47, 8.52], "O64": [5.7, 7.08, 5.2], "O66": [4.42, 9.66, 5.93], "O67": [10.88, 2.93, 9.46], "O68": [7.1, 9.56, 6.13], "O69": [6.27, 11.29, 3.96], "O73": [9.84, 2.46, 0.72], "O76": [7.68, 5.54, 3.52], "O78": [8.25, 2.81, 10.13], "O80": [10.07, 4.92, 2.36], "O84": [8.53, 5.78, 6.06], "O85": [6.17, 7.01, 13.02], "O87": [5.99, 11.89, 6.66], "O88": [8.09, 1.13, 5.23], "O89": [7.8, 10.21, 1.44], "O94": [3.31, 7.32, 1.13], "O95": [5.33, 4.44, 0.47], "O96": [11.38, 12.63, 11.24], "O98": [11.08, 11.03, 1.95], "O100": [2.65, 2.98, 9.78], "O101": [6.92, 5.22, 9.39], "Ge105": [7.54, 12.08, 1.85]}}], "notes_on_the_results": {"warnings": ["A later check found that this learned potential's quench tends to leave Nb₂O₅ too open. We haven't tested how that affects the defects."]}}